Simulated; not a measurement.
{"material": "amorphous Si₇₅Sr₂₅ oxynitride with 67% N", "nominal_atomic_percent": {"N": 38.01, "O": 18.72, "Si": 32.46, "Sr": 10.82}, "how_its_cells_were_made": "The learned potential PET-MAD-S 1.6 cooled 6 melts of about 100 atoms (starting temperature 3800 to 4300 K) at 84 to 95 K/ps, with its pressure corrected to DFT's, to 45% of their starting temperature, and then to 300 K in a few ps. VASP, in r²SCAN+rVV10 without spin, then relaxed each glass's atoms and volume at 0 K. Springs kept the hot anions from pairing. So fast a quench leaves more disorder than a real glass has, and the composition may really crystallise or unmix.", "cell": "Number 4 of 6. One cell's values scatter about the glass's.", "atoms_in_the_cell": {"N": 38, "O": 19, "Si": 33, "Sr": 10}, "structure": {"method": "A learned potential's quench, last relaxed in r²SCAN+rVV10 by our DFT code.", "cubic_cell_side_angstrom": 11.012, "positions_angstrom": {"N": [[10.65, 6.34, 2.22], [0.99, 3.91, 10.76], [8.71, 5.17, 0.47], [5.24, 0.26, 0.69], [1.88, 6.49, 0.7], [8.44, 6.88, 9.32], [1.75, 1.94, 8.93], [4.04, 3.58, 8.61], [1.28, 8.81, 2.04], [6.65, 8.58, 7.76], [3.62, 7.61, 3.48], [10.21, 8.21, 0.37], [6.74, 0.24, 3.17], [10.48, 3.6, 2.28], [1.25, 4.66, 8.19], [0.73, 1.48, 2.83], [5.56, 9.19, 2.58], [7.43, 3.0, 7.46], [2.34, 4.0, 2.16], [2.86, 1.67, 0.37], [3.86, 5.1, 10.96], [5.15, 10.15, 5.57], [0.06, 6.27, 9.6], [10.57, 5.78, 5.08], [0.95, 7.28, 7.19], [2.89, 7.06, 9.15], [8.04, 1.83, 5.0], [7.59, 5.88, 6.87], [2.84, 3.11, 6.52], [5.22, 1.86, 6.23], [0.97, 7.72, 4.46], [9.87, 1.67, 7.06], [9.43, 4.01, 9.02], [6.53, 4.8, 9.38], [9.63, 10.49, 4.95], [9.24, 8.2, 6.63], [7.21, 8.96, 5.0], [7.44, 0.18, 6.86]], "O": [[7.6, 9.87, 0.86], [8.99, 1.31, 2.26], [5.43, 4.52, 6.7], [3.18, 0.33, 7.08], [4.43, 0.89, 9.27], [3.24, 0.68, 4.48], [9.33, 8.03, 3.75], [2.23, 10.3, 9.27], [5.31, 2.86, 10.89], [0.59, 9.91, 6.93], [5.81, 6.46, 2.48], [10.37, 8.74, 8.85], [4.33, 7.76, 0.63], [8.63, 1.31, 9.46], [1.29, 3.48, 4.54], [7.03, 3.06, 2.86], [0.0, 1.52, 0.27], [4.09, 4.23, 4.45], [2.36, 5.66, 5.67]], "Si": [[6.11, 9.91, 4.06], [3.31, 6.77, 10.75], [2.07, 8.03, 3.27], [8.96, 0.64, 5.97], [6.79, 4.63, 7.63], [2.21, 4.78, 0.71], [0.55, 7.51, 1.15], [1.46, 2.24, 10.7], [6.9, 1.77, 6.35], [2.67, 4.13, 5.15], [8.88, 2.42, 8.34], [8.23, 5.17, 9.86], [9.97, 7.52, 9.88], [7.91, 7.38, 7.64], [0.03, 4.58, 9.43], [4.76, 7.7, 2.24], [7.66, 1.69, 3.31], [1.13, 3.18, 2.93], [4.19, 0.55, 5.75], [10.79, 8.57, 7.27], [2.36, 3.4, 8.15], [4.95, 4.17, 9.95], [9.94, 4.97, 1.53], [0.96, 6.48, 5.69], [2.9, 0.61, 8.72], [10.45, 1.94, 1.84], [1.47, 6.38, 8.58], [6.61, 9.67, 6.49], [4.48, 3.22, 6.96], [10.55, 6.88, 3.84], [4.44, 1.44, 10.88], [8.91, 8.96, 5.12], [6.31, 10.49, 1.65]], "Sr": [[4.97, 3.99, 2.24], [10.8, 0.07, 9.1], [0.99, 0.9, 5.47], [7.79, 7.45, 1.3], [5.41, 6.32, 5.02], [6.87, 10.7, 9.58], [9.29, 3.99, 5.75], [3.01, 8.85, 7.47], [2.89, 10.98, 2.15], [9.96, 10.04, 2.26]]}}, "density": {"method": "The volume that VASP's r²SCAN+rVV10 gave after the learned potential's quench.", "known_error": "It was 4% from the measured density (root mean square) in 45 oxide glasses and dense films.", "g_per_cm3": 3.28}, "thermal_conductivity": {"method": "Calculated by the harmonic theory of Allen and Feldman, in r²SCAN+rVV10 without spin, by our plane-wave PAW DFT code. That relaxed the cell's atoms again at its volume, to 0.003 eV/Å, and found its force constants by perturbation theory, at 500 eV and Γ. They were interpolated to 4×4×4 wavevectors, with the long-ranged forces of the Born charges. A mode's diffusivity sums its couplings to the others by the heat flux, and we gave that sum's delta function a Gaussian's standard deviation of 1.5 meV, which is four spacings of the lower half of the modes. The modes have Bose–Einstein statistics, and the structure is frozen at every temperature. Anharmonicity, the long free paths of sound waves, any electrons' heat and a film's interfaces are left out.", "known_error": "It usually reads low, and it failed its check on films. For about 55 bulk oxide glasses at room temperature, it gave a median 0.8 of the measured value, and 0.65 to 1.1 for eight in ten. About a quarter of those were measured as diffusivities, which we multiplied by our own heat capacities. For 19 oxide and nitride films the median was 0.8 too, but that range was 0.5 to 1.6, and it predicted the changes between one laboratory's films no better than assuming none. In–Zn and In–Ga–Zn oxides read 0.45 to 0.75, and no oxide of Hf or Zr could be checked. Other temperatures are nearly unchecked, and the cold values can be much lower still, as Si₃N₄'s was at 100 K.", "at_300_k_w_per_m_k": 0.803, "along_x_y_and_z_at_300_k_w_per_m_k": [0.809, 0.747, 0.852], "by_temperature_w_per_m_k": {"100 K": 0.337, "150 K": 0.506, "200 K": 0.634, "250 K": 0.73, "300 K": 0.803, "400 K": 0.902, "500 K": 0.962, "600 K": 1.0}}, "dielectric_response": {"method": "Perturbation theory in r²SCAN+rVV10 by our DFT code, on a shifted 2×2×2 mesh, with the ions' part from the harmonic modes at Γ. One soft mode can dominate that part in a cell.", "known_error": "These weren't themselves checked against measurements. In 356 oxide cells both constants were a median 2% above those of a method in VASP, whose static constant erred by about 25% against measured oxides. That one was 1.6 to 1.8 times too high for five of nine films with much La or Zr, and only 0.4 to 0.6 of the four highest measured constants, those of Nb₂O₅, SrTa₂O₆, LaLuO₃ and a bismuth borate.", "electronic_dielectric_constant": 3.44, "static_dielectric_constant": 8.99, "mean_born_charges_e": {"N": -2.31, "O": -1.97, "Si": 3.03, "Sr": 2.52}}, "run_times": ["r²SCAN+rVV10 relaxation, perturbation theory with a field and Allen–Feldman sums in our DFT code (100 atoms): 523 s on 16 vCPUs (Intel Xeon)."]}